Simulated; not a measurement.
{"formula": "CdBeS2", "space_group": "I-42d", "property": "point defect", "of": {"defect": "Cl on S's site"}, "method": {"name": "r²SCAN supercell at one k-point, searched from several starting structures in PBEsol, corrected for its size, and set against HSE06's band edges", "program": "VASP 6.6.1, with our DFT code for the band edges and the permittivity, and pydefect 0.10.1 for the correction"}, "notes": ["Charges from +1 to −1 were calculated, in a supercell of 48 atoms whose images lie 10.0 Å apart. There, at one mean-value k-point, away from Γ, VASP relaxed eleven defect structures with PBEsol, and then, with r²SCAN, the best at each charge that the defect held. A relaxation stops, often at its first step in the second functional, once it is predicted to gain under 4 meV more in the first or 8 meV in the second, and that gain is counted. One that runs out of steps may have up to 50 meV left. The size correction (after Kumagai and Oba) uses a static permittivity of 8.9 to 9.0 by axis.", "The remaining notes are on the crystal's structure and ground state.", "The gap in r²SCAN is typically 20 to 30% too narrow, by our tests."], "caution": "Some of these results are doubtful; see the notes after them.", "structure": {"cell": {"a": 5.47, "c": 10.183}, "sites": [["Cd", "4a", 0, 0, 0], ["Be", "4b", 0, 0, 0.5], ["S", "8d", 0.3137, 0.25, 0.125]], "relaxed_in": "r²SCAN", "starting_structure": "a calculated one from the Alexandria database"}, "values": {"host_band_gap_eV": 3.52, "stable_charges": [1, -1], "further_charges_may_be_stable": true, "transition_levels": [{"charges": "+1/-1", "above_valence_band_eV": 3.12, "below_conduction_band_eV": 0.41}], "formation_energy_with_fermi_level_at_valence_band_top_eV": {"+1": -1.32, "-1": 4.91}, "formation_energy_with_fermi_level_in_mid_gap_eV": 0.44, "growth_for_these_energies": {"favours_the_defect": "most", "chemical_potentials_from_elements_at_0_K_eV": {"Cl": -2.07, "S": -1.62}, "in_equilibrium_with": ["the phases into which the crystal would decompose, in its place", "elemental Cd", "solid CdS from the Materials Project", "solid CdCl₂ from the Materials Project"]}}, "ground_state": {"method": "r²SCAN", "program": "our DFT code", "energy_above_hull_meV_per_atom": 36, "magnetic_order": "none"}, "notes_on_the_results": {"notes": ["Aligned by the mean electrostatic potential, HSE06's valence-band top lies 0.42 eV below r²SCAN's, and its conduction-band bottom 0.13 eV above r²SCAN's, whose gap is 2.98 eV with the supercell's settings. Unless it is said below, a deep level stays put while those edges move, so its depth changes by that edge's shift.", "The level (+1/−1) is where those two charges cross, but the charge 0 may be stable between them, since the search for a trapped electron found only one that has at most a quarter of its orbital on any one atom, and whose depth this method can't give. Such a carrier can still be a small polaron that one atom shares with its neighbours. By r²SCAN or r²SCAN+rVV10, with the self-interaction taken out, most that we examined had over two thirds of their orbital on seven atoms. The charge of −1 may not be stable at all, since the state at a charge of 0 may lie lower.", "At a charge of +1, it has 2 Be at 2.25 Å and 2 Cd at 2.82 to 2.84 Å, where S had 2 Be at 2.13 Å and 2 Cd at 2.54 Å. At a charge of −1, it has 2 Be at 2.08 Å and 1 Cd at 2.97 Å, where S had 2 Be at 2.13 Å and 2 Cd at 2.54 Å (of which 1 Cd is now 3.02 Å away), and lies 0.9 Å off the site.", "These energies put the crystal 36 meV per atom above its competing phases of other formulas, so it is taken as level with them, which narrows the chemical potentials' range or fixes them.", "These further numbers aren't settled. A state at a charge of 0 isn't counted, since a carrier might trap itself more deeply. If it is counted, then by r²SCAN's own states, at +1, 0 and −1, the metastable (+1/0) lies 0.25 eV below the conduction-band bottom. At a charge of 0 the search for a trapped electron found one that is bound by 0.54 eV, but only 24% of it lies on its leading atom. The distortion that traps the electron costs 1.23 eV, so that its light would peak at 1.76 eV.", "Cl₂ is taken as no richer than at 1000 K and 1 bar, and all else is at 0 K. With the Fermi level less than 1.32 eV above the valence-band top its energy is below zero, so it would form until it had pushed the Fermi level back.", "Only the nearest neighbours are listed, so longer bonds may be left out. HSE06 often makes so wide a gap too narrow, by a few tenths of an eV or, in the widest, by over 2 eV, so levels may lie further from one edge or both than is given, and one just inside the true gap may be missed. The edges' error also passes into the formation energies of charged states, and of those with a shallow or localised carrier."], "on_the_method": {"known_error": "Twenty donors' levels were 0.15 eV from measured ones on average, but the seven deeper than 0.1 eV were 0.4 off and the worst 1.4; formation energies were 0.5 eV off for Schottky and Frenkel pairs, nearly all in halides, and a like calculation of neutral oxygen vacancies was 0.8 eV off."}}, "run_times": {"this_property": ["Our DFT code, r²SCAN single point (8 atoms, 75 k-points): 7 s on 4 vCPUs (Intel Xeon).", "Our DFT code, HSE06 single point (8 atoms, 75 k-points): 28 s on 16 vCPUs (Intel Xeon).", "Our DFT code, r²SCAN single point with band energies (8 atoms, 147 k-points, bands at 4 k-points): 8 s on 4 vCPUs (Intel Xeon).", "Our DFT code, r²SCAN DFPT Γ-point phonons, permittivity and Born charges with their ground state (8 atoms, 5×5×5 k-mesh, further k-points of its own for the field's response): 19 s on 16 vCPUs (AMD EPYC).", "pydefect, finite-size charge corrections, 13 runs: 2 to 4 s each on 4 vCPUs (Intel Xeon), summing to 30 s.", "Its runs, timed or not, include those on the perfect crystal, and any on an element, but not those behind its hull of competing phases."]}}